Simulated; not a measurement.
{"formula": "KNaTe", "space_group": "Pnma", "property": "relaxed structure and formation energy", "method": {"name": "r²SCAN+rVV10", "program": "dft", "known_error": "On compounds with a large volume per atom in our tests, it missed measured formation enthalpies by 0.06 eV per atom and volumes by 1.7% on average. Its competing phases and elements may have used any of our builds. Put on one zero, their energies agreed within 0.13 meV per atom in nine of ten, but about one magnetic run in fifty ended in another state."}, "notes": ["A learned potential took the relaxation's first steps, and DFT finished it. No distortion of lower symmetry was looked for, except any that an order of spins or orbitals brings, so the crystal may be unstable against one.", "The values with spin–orbit coupling rest on a further run, with no atom moved. All the others leave it out.", "The hull is built from a list of measured and predicted phases of these elements, in the same method. Most of those were relaxed by a learned potential and then loosely by DFT, which in a few left the potential's cell as it was.", "The formation energy is relative to bcc K, bcc Na and trigonal Te.", "The gap in r²SCAN+rVV10 is typically 20 to 30% too narrow, by our tests.", "With spin–orbit coupling a gap in r²SCAN+rVV10 is usually too narrow, so it needn't be nearer the real one than the gap without."], "structure": {"cell": {"a": 8.497, "b": 5.112, "c": 9.17}, "sites": [["K", "4c", 0.0104, 0.25, 0.1895], ["Na", "4c", 0.1479, 0.25, 0.5753], ["Te", "4c", 0.2773, 0.25, 0.8959]], "relaxed_in": "r²SCAN+rVV10", "before_relaxation": {"source": "a measured one from the Crystallography Open Database", "space_group": "Pnma", "cell": {"a": 8.521, "b": 5.134, "c": 9.265}, "sites": [["K", "4c", 0.0133, 0.25, 0.1847], ["Na", "4c", 0.147, 0.25, 0.5751], ["Te", "4c", 0.2886, 0.25, 0.8934]]}}, "values": {"formation_energy_eV_per_atom": -1.207, "energy_above_hull_meV_per_atom": 0, "cohesive_energy_eV_per_atom": 2.73, "band_gap_eV": 2.66, "gap_is_direct": true, "least_direct_gap_eV": 2.66, "density_g_per_cm3": 3.16, "volume_Å3_per_atom": 33.19, "magnetic_order": "none", "formation_energy_with_spin_orbit_eV_per_atom": -1.201, "band_gap_with_spin_orbit_eV": 2.46, "least_direct_gap_with_spin_orbit_eV": 2.46, "dimensions_of_bonding": 3, "is_polar": false, "nearest_neighbours_Å": {"Na–Te": 3.11, "K–Te": 3.52}, "neighbours": {"K": "5 Te (1 at 3.52, 2 at 3.62 and 2 at 3.66 Å) and 2 Na at 3.60 Å [1 more Te at 4.29 Å]", "Na": "4 Te (2 at 3.11, 1 at 3.14 and 1 at 3.16 Å) [NaTe₄ tetrahedron, angles 104 to 115°]", "Te": "4 Na (2 at 3.11, 1 at 3.14 and 1 at 3.16 Å) and 5 K (1 at 3.52, 2 at 3.62 and 2 at 3.66 Å)"}, "shortest_distances_of_other_pairs_Å": {"Na–Na": 3.84}, "lowest_mixture_of_other_formulas": [{"formula": "K2Te", "space_group": "Fm-3m", "share_of_atoms": 0.5, "formation_energy_eV_per_atom": -1.205, "structure_is_from": "the Materials Project"}, {"formula": "Na2Te", "space_group": "Fm-3m", "share_of_atoms": 0.5, "formation_energy_eV_per_atom": -1.104, "structure_is_from": "the Materials Project"}], "energy_above_that_mixture_meV_per_atom": -53}, "measured": ["Measured at an unlisted temperature: a = 8.521 Å, b = 5.134 Å and c = 9.265 Å (Zeitschrift für Naturforschung B 44, 1602, 1989; COD 7222984). The relaxed volume is 1.7% smaller. In the measured cell, the relaxed fractional coordinates put every atom within 0.10 Å of its measured place.", "Measured: volume 33.78 Å³/atom (diffraction)."], "notes_on_the_results": {"notes": ["Through its 4 Te, Na shares edges with 2 Na, and corners with 8 Na (Na–Te–Na 111 to 125°). That count leaves out K.", "An estimate puts this formula's other structure higher. It rests on a stored DFT result in the DFT code's r²SCAN, shifted by a fit to the scale of the DFT code's r²SCAN+rVV10. Only the shift depends on a structure that a learned potential relaxed. The nearest is in space group P4/nmm, and is estimated to lie about 15 meV per atom higher.", "The relaxed crystal is itself among the listed phases, one from the Materials Project, and the Materials Project or the COD lists a sample in its space group.", "No moments survive from a start with parallel spins.", "The band gap is direct, at Γ."]}, "run_times": {"relaxation_and_ground_state": ["r²SCAN+rVV10 single point, 3 runs (12 atoms): from 5 s (16 k-points) to 14 s (90 k-points) on 4 vCPUs, summing to 29 s.", "r²SCAN+rVV10 relaxation (12 atoms, 24 k-points, 4 steps): 10 s on 4 vCPUs (AMD EPYC).", "r²SCAN+rVV10 single point with band energies, 2 runs (12 atoms, 24 k-points): 6 s (bands at 4 k-points) and 32 s (bands at 54 k-points) on 4 vCPUs.", "r²SCAN+rVV10+SOC single point with band energies (12 atoms, 16 k-points, bands at 11 k-points): 27 s on 4 vCPUs (Intel Xeon 6975P-C).", "r²SCAN+rVV10+SOC single point with band energies (12 atoms, 16 k-points, with a search for the band edges over many further k-points): 3 s on one H100 GPU.", "Together these used 6.9 vCPU-minutes and 3 s of an H100."]}}